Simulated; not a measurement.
{"formula": "Ti3SnO8", "space_group": "Immm", "property": "Seebeck coefficient against doping and temperature", "of": {"carriers": "holes"}, "method": {"name": "Boltzmann equation at a constant relaxation time, on r²SCAN's bands with spin–orbit coupling", "program": "The DFT code and BoltzTraP2 26.3.1"}, "notes": ["BoltzTraP2 interpolated the bands from 175 k-points that symmetry leaves distinct, and misses further points near the edges by about 1 meV.", "Each mass is that of one parabolic band with as many holes and the same conductivity or Seebeck coefficient.", "The values without an axis are for grains of all orientations side by side.", "While one sign of carrier conducts, the coefficient depends on how the relaxation time changes with energy, and not on its length. The second set of values has scattering in proportion to the density of states, which in doped crystals missed measurements by more, nearly always falling short, and sometimes had the wrong sign.", "Doping only moves the Fermi level in the static crystal's bands, which is crude at 10²¹ per cm³. Phonon drag and polarons are left out, and whether the crystal can be so doped or so heated isn't calculated.", "The remaining notes are on the crystal's structure and ground state.", "Another structure of this formula, one from Alexandria in space group P2, lies 14 meV per atom below the crystal.", "The gap in r²SCAN is typically 20 to 30% too narrow, by our tests."], "caution": "Some of these results are doubtful; see the notes after them.", "values": {"net_doping_per_cm3": [1e+18, 1e+19, 1e+20, 1e+21], "seebeck_coefficient_microvolt_per_K": {"300 K": [581, 383, 194, 56], "600 K": [668, 470, 275, 105], "900 K": [721, 523, 326, 146]}, "seebeck_coefficient_with_scattering_by_density_of_states_microvolt_per_K": {"300 K": [534, 338, 155, 32], "600 K": [621, 423, 230, 66], "900 K": [669, 470, 274, 95]}, "seebeck_coefficient_by_axis_microvolt_per_K": {"a": {"300 K": [585, 387, 198, 58], "600 K": [673, 475, 280, 109], "900 K": [727, 529, 332, 152]}, "b": {"300 K": [581, 384, 194, 56], "600 K": [669, 471, 276, 107], "900 K": [722, 524, 328, 148]}, "c": {"300 K": [578, 381, 191, 54], "600 K": [664, 466, 271, 101], "900 K": [715, 517, 321, 140]}}, "conductivity_over_relaxation_time_1e18_per_ohm_m_s": {"300 K": [0.015, 0.15, 1.5, 14], "600 K": [0.014, 0.14, 1.4, 13], "900 K": [0.014, 0.14, 1.4, 13]}, "conductivity_over_relaxation_time_by_axis_1e18_per_ohm_m_s": {"a": {"300 K": [0.011, 0.11, 1.1, 11], "600 K": [0.011, 0.11, 1.1, 11], "900 K": [0.011, 0.11, 1.1, 10]}, "b": {"300 K": [0.016, 0.16, 1.6, 15], "600 K": [0.015, 0.15, 1.5, 14], "900 K": [0.015, 0.15, 1.5, 14]}, "c": {"300 K": [0.017, 0.17, 1.7, 16], "600 K": [0.016, 0.16, 1.6, 15], "900 K": [0.015, 0.15, 1.5, 14]}}, "fermi_level_below_the_valence_band_top_eV": {"300 K": [-0.11, -0.05, 0.02, 0.18], "600 K": [-0.27, -0.15, -0.03, 0.17], "900 K": [-0.46, -0.28, -0.1, 0.14]}, "conductivity_mass_in_electron_masses": {"300 K": [1.9, 1.9, 1.9, 2.0], "600 K": [2.0, 2.0, 2.0, 2.1], "900 K": [2.1, 2.1, 2.1, 2.2]}, "seebeck_mass_in_electron_masses": {"300 K": [2.0, 2.0, 2.0, 1.9], "600 K": [1.9, 1.9, 1.9, 1.9], "900 K": [1.9, 1.9, 1.9, 2.0]}, "highest_power_factor_over_relaxation_time_1e10_W_per_m_K2_s": {"300 K": 6.0, "600 K": 16, "900 K": 27}, "doping_at_that_power_factor_per_cm3": {"300 K": 2e+20, "600 K": 6e+20, "900 K": 1e+21}, "seebeck_coefficient_at_that_power_factor_microvolt_per_K": {"300 K": 136, "600 K": 142, "900 K": 146}, "gap_of_these_bands_eV": 2.21}, "structure": {"cell": {"a": 6.032, "b": 6.565, "c": 6.568}, "sites": [["Ti", "2a", 0, 0, 0], ["Ti", "4f", 0.2513, 0.5, 0], ["Sn", "2b", 0, 0.5, 0.5], ["O", "4i", 0, 0, 0.3072], ["O", "4j", 0.5, 0, 0.3105], ["O", "8n", 0.2384, 0.1997, 0]], "relaxed_in": "r²SCAN", "starting_structure": "an ordered model of a disordered alloy, made by putting other elements into a structure from the Materials Project or the Crystallography Open Database and relaxing it with the learned potential PET-OMat"}, "ground_state": {"method": "r²SCAN", "program": "dft", "energy_above_hull_meV_per_atom": 37, "magnetic_order": "none"}, "notes_on_the_results": {"notes": ["The bands have a gap of 2.21 eV, against a gap of 2.21 eV without spin–orbit coupling.", "Within 0.3 eV of their top, the valence bands have maxima at Γ (one valley).", "The highest power factor is sought among the dopings of 10¹⁷ to 10²¹ per cm³ that give the coefficient the carriers' own sign, and leave the Fermi level within 0.5 eV of the gap. At 900 K it is still rising at one of those limits."], "on_the_method": {"known_error": "In our only tests with gaps over 1 eV in r²SCAN, on three oxides and TiCoSb, whose gaps reach 2.2 eV, it fell short of all 14 measured coefficients, typically by a third."}}, "run_times": {"this_property": ["r²SCAN+SOC single point with band energies, 3 runs (12 atoms, 4×4×4 k-mesh): from 10 s (bands at 18 k-points) to 12 s (bands at 131 k-points) on 16 vCPUs, summing to 33 s.", "BoltzTraP2, band interpolation and Boltzmann transport (12 atoms, 14 bands, 175 irreducible k-points): 12 s on 4 vCPUs (Intel Xeon).", "BoltzTraP2, band interpolation and search for valleys (12 atoms, 14 bands, 175 irreducible k-points): 2 s on 4 vCPUs (Intel Xeon).", "Together these used 9.7 vCPU-minutes."]}}